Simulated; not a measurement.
{"series": "Capture at the (-1/-2) level of Zn_In in bixbyite In₂O₃, alone and with a neighbouring defect", "what_changes": "the neighbour", "about": "These values are gathered from the members' own records, and the series may have further members that aren't given here. A pair of members is compared in the methods that have both. The methods disagree on it if two put it in opposite orders, each by more than any stated margin, and it's otherwise too close to tell if one is within that margin. Signs are counted likewise. A percentage is null where the mean size is within the margin. Agreement between methods doesn't show that they're right.", "quantities": [{"quantity": "the level above the valence band, in eV", "methods_and_checks": ["DFT, in supercells of 120 to 224 sites, with the screened hybrid HSE06, r²SCAN with 1/ε∞ of exact exchange (DD-r²SCAN), the middle-range hybrid HISS and plain r²SCAN. Each has its own band edges and its own curves, along the line between the two charges' minima. A small v is a vacancy. HSE06's levels passed their lab check, missing 55 measured ones, mostly in Si, Ge and GaN, by 0.13 eV on average (10% of the gap), while HISS's and r²SCAN's failed it. HSE06's differences within a host missed by 0.14 eV, nearly their own mean size, its only three in oxides were about 0.4 eV too shallow, and no gate oxide or silicon nitride was checked."], "members": [{"member": "Zn_In–F_i", "note": "It lies on site 1 of In's 2 kinds (6 O at a mean 2.18 Å in the crystal). Its own record has further notes.", "HSE06": 1.69, "DD-r²SCAN": 2.27, "HISS": 2.25, "r²SCAN": 1.01}, {"member": "Zn_In–Zn_In", "note": "It lies on site 1 of In's 2 kinds (6 O at a mean 2.18 Å in the crystal) and site 2 of In's 2 kinds (6 O at a mean 2.19 Å in the crystal). -1 is never the stable charge. Its own record has further notes.", "HSE06": 1.41, "DD-r²SCAN": 1.97, "HISS": 1.93}], "agreement": {"margin": 0.03, "all methods": {"on_each_member's_sign": {"agree": 2, "disagree": 0}, "on_each_pair's_order": {"agree": 1, "disagree": 0}}, "DD-r²SCAN against HSE06": {"on_each_member's_sign": {"agree": 2, "disagree": 0}, "on_each_pair's_order": {"agree": 1, "disagree": 0}, "mean_difference": 0.57, "mean_absolute_difference_as_percent_of_the_mean_size": 36.8, "mean_absolute_difference_in_changes_between_members_as_percent_of_their_mean_size": 7.1}, "HISS against HSE06": {"on_each_member's_sign": {"agree": 2, "disagree": 0}, "on_each_pair's_order": {"agree": 1, "disagree": 0}, "mean_difference": 0.54, "mean_absolute_difference_as_percent_of_the_mean_size": 34.8, "mean_absolute_difference_in_changes_between_members_as_percent_of_their_mean_size": 14.3}}}, {"quantity": "the mean of the two charges' relaxation energies, in eV", "methods_and_checks": ["DFT, in supercells of 120 to 224 sites, with the screened hybrid HSE06, r²SCAN with 1/ε∞ of exact exchange (DD-r²SCAN), the middle-range hybrid HISS and plain r²SCAN. Each has its own band edges and its own curves, along the line between the two charges' minima. A small v is a vacancy. These missed their lab check: 20 in HSE06, mostly in GaN, were too large by 0.17 eV on average (53% of their mean), as an offset and not a factor, though changes within a host were good to 28%."], "members": [{"member": "Zn_In–F_i", "note": "It lies on site 1 of In's 2 kinds (6 O at a mean 2.18 Å in the crystal). Its own record has further notes.", "HSE06": 1.38, "DD-r²SCAN": 1.52, "HISS": 1.67, "r²SCAN": 0.93}, {"member": "Zn_In–Zn_In", "note": "It lies on site 1 of In's 2 kinds (6 O at a mean 2.18 Å in the crystal) and site 2 of In's 2 kinds (6 O at a mean 2.19 Å in the crystal). -1 is never the stable charge. Its own record has further notes.", "HSE06": 0.97, "DD-r²SCAN": 1.15, "HISS": 1.33}], "agreement": {"margin": 0.03, "all methods": {"on_each_member's_sign": {"agree": 2, "disagree": 0}, "on_each_pair's_order": {"agree": 1, "disagree": 0}}, "DD-r²SCAN against HSE06": {"on_each_member's_sign": {"agree": 2, "disagree": 0}, "on_each_pair's_order": {"agree": 1, "disagree": 0}, "mean_difference": 0.16, "mean_absolute_difference_as_percent_of_the_mean_size": 13.6, "mean_absolute_difference_in_changes_between_members_as_percent_of_their_mean_size": 9.8}, "HISS against HSE06": {"on_each_member's_sign": {"agree": 2, "disagree": 0}, "on_each_pair's_order": {"agree": 1, "disagree": 0}, "mean_difference": 0.325, "mean_absolute_difference_as_percent_of_the_mean_size": 27.7, "mean_absolute_difference_in_changes_between_members_as_percent_of_their_mean_size": 17.1}}}, {"quantity": "the classical barrier to capturing an electron, in eV, where the level is in the gap and the curves give one under 2.5", "methods_and_checks": ["DFT, in supercells of 120 to 224 sites, with the screened hybrid HSE06, r²SCAN with 1/ε∞ of exact exchange (DD-r²SCAN), the middle-range hybrid HISS and plain r²SCAN. Each has its own band edges and its own curves, along the line between the two charges' minima. A small v is a vacancy. These missed their lab check: half of 16 in HSE06 were 0.12 to 2.3 eV where the measured activation energy is under 0.09, so a high one doesn't show that the real capture is slow."], "members": [{"member": "Zn_In–F_i", "note": "It lies on site 1 of In's 2 kinds (6 O at a mean 2.18 Å in the crystal). Its own record has further notes.", "DD-r²SCAN": 0.05, "HISS": 0.05, "r²SCAN": 0.06}, {"member": "Zn_In–Zn_In", "note": "It lies on site 1 of In's 2 kinds (6 O at a mean 2.18 Å in the crystal) and site 2 of In's 2 kinds (6 O at a mean 2.19 Å in the crystal). -1 is never the stable charge. Its own record has further notes.", "HSE06": 0.0, "DD-r²SCAN": 0.01, "HISS": 0.0}]}, {"quantity": "the classical barrier to capturing a hole, in eV, where the level is in the gap and the curves give one under 2.5", "methods_and_checks": ["DFT, in supercells of 120 to 224 sites, with the screened hybrid HSE06, r²SCAN with 1/ε∞ of exact exchange (DD-r²SCAN), the middle-range hybrid HISS and plain r²SCAN. Each has its own band edges and its own curves, along the line between the two charges' minima. A small v is a vacancy. These missed their lab check: half of 16 in HSE06 were 0.12 to 2.3 eV where the measured activation energy is under 0.09, so a high one doesn't show that the real capture is slow."], "members": [{"member": "Zn_In–F_i", "note": "It lies on site 1 of In's 2 kinds (6 O at a mean 2.18 Å in the crystal). Its own record has further notes. HSE06's and r²SCAN's rest on an extended curve."}, {"member": "Zn_In–Zn_In", "note": "It lies on site 1 of In's 2 kinds (6 O at a mean 2.18 Å in the crystal) and site 2 of In's 2 kinds (6 O at a mean 2.19 Å in the crystal). -1 is never the stable charge. Its own record has further notes. HISS's rests on an extended curve."}]}]}